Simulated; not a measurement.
{"formula": "MgSiAs2", "space_group": "I-42d", "property": "core-level shift in X-ray photoemission", "of": {"line": "As 3d", "reference": "arsenic, in space group 166"}, "method": {"name": "r²SCAN without spin–orbit coupling, with a core electron taken out of one atom in a supercell of 64 atoms, and the valence electrons relaxed (ΔSCF). Our own script subtracts the reference crystal's result", "program": "VASP 6.6.1, with our DFT code and pydefect 0.10.1 for a charged supercell's images", "known_error": "In our tests on 31 lines of mostly covalent crystals with a gap and no oxygen or halogen, it missed the measured shifts by 0.3 eV on average, usually too high, and by about 0.9 in diamond, AlN and ZnS, while in ionic oxides most shifts were about 1 eV too high."}, "notes": ["The hole leaves the supercell charged. The screening part includes a correction of +0.21 eV for its periodic images, with the electrons' permittivity of 8.6 to 9.0 that our DFT code gives in r²SCAN.", "Counted from the valence band's top, as the known error's measurements of such crystals are too, a shift tells as much of that top as of the atom's charge. Counted from the Fermi level, as most spectra are, the line would lie higher by up to that top's real distance from the conduction band. The top is r²SCAN's, whose error differs between kinds of state, so a small shift between two crystals with unlike tops may be the functional's.", "A positive shift is a higher binding energy than the reference's. The initial-state part is from the level's depth in the ground state, and the screening part is positive where the hole is screened less well than in the reference. Satellites, vibrations and surfaces are left out.", "The level's depth is from the crystal's own cell, and the screening part from two runs of the supercell with the same settings, with the hole and without. There the hole's atom is a species of its own, and the others may have softer PAW files.", "The reference was calculated at its measured structure.", "The remaining notes are on the crystal's structure and ground state.", "The gap in r²SCAN is typically 20 to 30% too narrow, by our tests."], "caution": "Some of these results are doubtful; see the notes after them.", "values": {"binding_energy_from_the_valence_band_top_eV": 40.06, "binding_energy_shift_eV": -1.64, "initial_state_part_eV": -2.13, "screening_part_eV": 0.5, "counted_from": "the valence band's top", "reference_counted_from": "the Fermi level"}, "structure": {"cell": {"a": 5.917, "c": 10.686}, "sites": [["Mg", "4a", 0, 0, 0], ["Si", "4b", 0, 0, 0.5], ["As", "8d", 0.2865, 0.25, 0.125]], "relaxed_in": "r²SCAN", "starting_structure": "a calculated one from the Materials Project"}, "ground_state": {"method": "r²SCAN", "program": "our DFT code", "energy_above_hull_meV_per_atom": 0, "magnetic_order": "none"}, "notes_on_the_results": {"notes": ["In the supercell of the reference, arsenic, the hole raises the Fermi level by 0.2 eV, so these energies may all be too low by up to that much."]}, "run_times": {"this_property": ["Our DFT code, r²SCAN DFPT permittivity and Born charges with their ground state (8 atoms, 5×5×5 k-mesh, 6×6×6 k-mesh for the field's response in a reduced basis): 72 s on 16 vCPUs (AMD EPYC).", "pydefect, image-charge correction: 3 s on 4 vCPUs (AMD EPYC).", "Its runs, timed or not, include those on its reference."]}}